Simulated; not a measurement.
{"material": "amorphous Zn₅₁Ga₂₆Mg₂₃ oxide", "family": "amorphous oxide semiconductors", "design": {"base": "Zn", "second": "Ga", "second_percent": 26, "third": "Mg", "third_percent": 23, "fourth": null, "fourth_percent": 0}, "nominal_atomic_percent": {"Ga": 12.21, "Mg": 10.8, "O": 53.05, "Zn": 23.94}, "method": "One cell of this glass, which learned potentials quenched from the melt and DFT then relaxed. One cell's values scatter about the glass's. Springs kept the hot anions from pairing. So fast a quench leaves more disorder than a real glass has, and the composition may really crystallise or unmix. VASP then calculated the cells in r²SCAN+rVV10 at one k-point, without spin. A cell counts as relaxed if no force is over 0.15 eV/Å. A learned potential proposes how the ions follow a strain or a field, and directions in which it slides are pinned. That can leave one cell's modulus a fifth too high. The moduli are Voigt's averages, an upper bound. Neighbours are counted within 1.32 times the cation's usual distance to its three nearest anions, and their means are over the cations. The mean bond length averages each kind of bond's median. The formation energy is from the elements' crystals and molecules, whose runs had their own cutoff and k-meshes, with no correction. The electrons' responses are plain r²SCAN's. The spectrum is of independent electrons on a finer mesh, with the empty bands raised by HSE06's shift. Tauc's line is fitted where α is 30,000 to 200,000 per cm, and no gap is given where it ends well below the cells' lowest transitions. The index is at 633 nm, from ε∞ in a finite field, with that spectrum's dispersion.", "check_against_measurements": {"summary": "Against measurements on dense films and bulk glasses of oxides and oxynitrides, this method's mean error, and its root-mean-square error in a change, were: density 1% low and 5% (45 cases); Young's modulus 18% low and 21% (29 cases); index 1% high and 3% (34 cases); dielectric constant κ 3% low and 37% (76 cases); Tauc gap 13% low and 23% (31 cases, and 1 with no value). Over amorphous materials of all sorts, they were 1% high and 2% for 50 bond lengths, and 1% high and 13% for 53 coordination numbers. No formation energy or thermal conductivity was compared.", "properties": {"density": {"bar": "met", "least_change_taken_as_resolved": "12%"}, "Young's modulus": {"bar": "missed, with an error in a change of 21% (23% among films), against a bar of 11% and 64% for predicting no change", "least_change_taken_as_resolved": "26%"}, "refractive index": {"bar": "missed, with an error in a change of 4.1% among films, against a bar of 3.5% and 19% for predicting no change", "least_change_taken_as_resolved": "7%"}, "dielectric constant κ": {"bar": "missed, with an error in a change of 37% (45% among films), against a bar of 15% and 90% for predicting no change", "least_change_taken_as_resolved": "57%"}, "mean bond length": {"bar": "missed, with an error in a change of 2.7% among films, against a bar of 2% and 22% for predicting no change", "least_change_taken_as_resolved": "4%"}, "mean coordination number": {"bar": "missed, with an error in a change of 13% (15% among films), against a bar of 10% and 69% for predicting no change", "least_change_taken_as_resolved": "17%"}}}, "atoms_in_the_cell": {"Ga": 12, "Mg": 11, "O": 53, "Zn": 24}, "density_g_per_cm3": 4.865, "youngs_modulus_gpa": 100.552, "mean_coordination": 4.426, "mean_bond_length_angstrom": 1.972, "formation_energy_ev_per_atom": -1.97, "static_dielectric_constant": 10.236, "refractive_index": 1.898, "bulk_modulus_gpa": 95.003, "shear_modulus_gpa": 37.984, "electronic_dielectric_constant": 3.47, "hse06_gap_between_levels_at_gamma_ev": 2.873, "failures": [], "structure_from_the_learned_potential": {"cubic_cell_side_angstrom": 10.658, "positions_angstrom": {"Ga": [[5.187, 8.728, 5.322], [9.546, 10.241, 5.166], [9.861, 2.226, 4.187], [2.752, 8.334, 9.546], [3.47, 0.851, 9.048], [10.497, 7.252, 5.761], [2.184, 2.807, 2.764], [4.334, 3.182, 0.706], [7.657, 6.973, 9.329], [8.469, 9.083, 0.461], [1.197, 9.625, 7.281], [7.686, 3.512, 7.102]], "Mg": [[7.98, 5.131, 4.294], [6.069, 2.112, 8.772], [5.317, 5.483, 9.07], [5.713, 9.115, 8.589], [6.016, 9.113, 2.287], [10.615, 2.608, 0.933], [0.875, 8.08, 1.345], [6.848, 0.506, 5.762], [0.378, 4.126, 5.798], [2.834, 0.119, 1.232], [5.375, 3.595, 4.16]], "O": [[2.361, 10.1, 10.052], [4.009, 5.51, 7.528], [2.202, 7.173, 0.256], [6.672, 5.951, 10.485], [9.551, 7.384, 7.349], [5.028, 7.351, 2.187], [9.619, 4.079, 4.285], [8.297, 1.146, 4.57], [9.678, 1.652, 2.422], [3.492, 7.955, 5.007], [8.19, 9.552, 6.212], [9.559, 3.554, 7.182], [1.63, 3.209, 7.067], [5.261, 0.234, 9.358], [1.492, 1.401, 1.778], [7.714, 7.947, 1.776], [4.023, 2.998, 2.552], [10.506, 1.099, 5.73], [3.996, 4.88, 10.644], [8.977, 6.844, 4.742], [4.506, 7.855, 9.557], [9.235, 4.07, 1.14], [6.476, 4.023, 8.369], [1.326, 4.105, 1.678], [7.557, 1.622, 7.442], [1.068, 5.95, 5.746], [0.573, 5.122, 9.566], [6.901, 4.279, 5.616], [5.405, 1.795, 5.002], [1.207, 2.868, 4.315], [7.377, 10.437, 1.233], [5.357, 9.848, 6.767], [6.086, 2.617, 0.297], [9.539, 9.639, 3.427], [6.101, 7.11, 5.111], [4.293, 2.116, 7.834], [6.732, 4.678, 2.796], [1.801, 9.38, 2.419], [2.978, 0.414, 4.732], [3.298, 1.913, 10.555], [6.655, 6.979, 7.799], [10.373, 10.35, 8.161], [2.477, 0.255, 7.463], [6.026, 9.826, 4.11], [4.137, 5.027, 4.826], [9.352, 7.196, 10.036], [10.446, 6.651, 2.094], [0.541, 9.028, 5.597], [7.571, 8.954, 9.453], [4.641, 10.553, 1.849], [1.636, 8.024, 8.119], [10.522, 1.969, 9.711], [10.255, 9.569, 0.601]], "Zn": [[0.181, 6.767, 8.653], [7.397, 3.717, 1.146], [10.537, 4.848, 2.776], [9.545, 1.493, 7.631], [0.44, 0.158, 9.965], [9.788, 5.66, 0.361], [0.231, 10.639, 2.331], [7.7, 7.578, 6.168], [9.157, 7.777, 3.055], [4.2, 6.838, 0.585], [4.536, 6.507, 3.773], [3.411, 3.731, 7.435], [1.782, 1.601, 5.809], [5.794, 0.636, 0.496], [2.942, 6.229, 5.994], [4.665, 0.698, 3.601], [0.411, 3.452, 8.6], [5.624, 5.566, 6.355], [2.04, 5.143, 0.173], [8.87, 9.191, 8.011], [6.696, 6.289, 1.722], [8.113, 0.48, 2.797], [2.299, 9.31, 4.242], [4.222, 0.814, 6.308]]}}, "structure_relaxed_by_dft": {"cubic_cell_side_angstrom": 10.632, "positions_angstrom": {"Ga": [[5.164, 8.705, 5.307], [9.51, 10.226, 5.155], [9.833, 2.228, 4.182], [2.761, 8.303, 9.504], [3.462, 0.857, 9.017], [10.461, 7.231, 5.718], [2.189, 2.792, 2.761], [4.333, 3.171, 0.703], [7.638, 6.941, 9.311], [8.456, 9.058, 0.458], [1.199, 9.594, 7.243], [7.668, 3.503, 7.074]], "Mg": [[7.952, 5.108, 4.268], [6.061, 2.11, 8.748], [5.301, 5.482, 9.067], [5.709, 9.097, 8.566], [6.003, 9.091, 2.283], [10.591, 2.603, 0.928], [0.877, 8.062, 1.34], [6.829, 0.497, 5.758], [0.38, 4.116, 5.788], [2.827, 0.112, 1.223], [5.362, 3.589, 4.16]], "O": [[2.366, 10.069, 10.02], [3.988, 5.533, 7.548], [2.19, 7.154, 0.244], [6.678, 5.894, 10.476], [9.524, 7.353, 7.317], [5.008, 7.334, 2.203], [9.594, 4.084, 4.289], [8.263, 1.151, 4.565], [9.65, 1.654, 2.412], [3.463, 7.934, 5.005], [8.157, 9.521, 6.202], [9.54, 3.561, 7.166], [1.632, 3.202, 7.05], [5.249, 0.235, 9.328], [1.486, 1.394, 1.762], [7.678, 7.926, 1.77], [4.035, 2.973, 2.555], [10.476, 1.104, 5.738], [3.998, 4.88, 10.628], [8.935, 6.819, 4.71], [4.526, 7.83, 9.545], [9.222, 4.065, 1.142], [6.454, 4.027, 8.347], [1.331, 4.095, 1.675], [7.541, 1.609, 7.429], [1.063, 5.932, 5.723], [0.576, 5.108, 9.538], [6.873, 4.27, 5.592], [5.402, 1.791, 4.993], [1.203, 2.863, 4.309], [7.356, 10.409, 1.232], [5.339, 9.826, 6.756], [6.081, 2.606, 0.27], [9.513, 9.625, 3.409], [6.072, 7.077, 5.095], [4.294, 2.124, 7.808], [6.704, 4.644, 2.785], [1.81, 9.354, 2.399], [2.966, 0.423, 4.708], [3.265, 1.925, 10.521], [6.636, 6.954, 7.776], [10.35, 10.301, 8.143], [2.467, 0.266, 7.435], [6.017, 9.803, 4.097], [4.103, 4.993, 4.842], [9.341, 7.187, 10.004], [10.432, 6.64, 2.092], [0.538, 9.007, 5.559], [7.539, 8.925, 9.431], [4.629, 10.523, 1.838], [1.658, 7.986, 8.063], [10.475, 1.956, 9.677], [10.244, 9.542, 0.606]], "Zn": [[0.193, 6.751, 8.622], [7.38, 3.732, 1.102], [10.517, 4.841, 2.778], [9.527, 1.488, 7.647], [0.45, 0.147, 9.931], [9.781, 5.65, 0.357], [0.235, 10.618, 2.333], [7.673, 7.551, 6.142], [9.131, 7.766, 3.037], [4.174, 6.831, 0.607], [4.502, 6.475, 3.782], [3.413, 3.741, 7.414], [1.777, 1.599, 5.806], [5.791, 0.63, 0.491], [2.921, 6.239, 6.027], [4.657, 0.707, 3.583], [0.416, 3.444, 8.575], [5.604, 5.548, 6.367], [2.045, 5.121, 0.163], [8.84, 9.155, 7.997], [6.668, 6.268, 1.739], [8.081, 0.495, 2.788], [2.271, 9.292, 4.233], [4.21, 0.819, 6.292]]}}, "run_times": ["melt and quench on the learned potential PET-MAD-S 1.6 (with VASP's single points, to correct its pressure), 6 runs (96 to 100 atoms): 1,745 to 8,418 s each on 16 vCPUs (AMD EPYC, Intel Xeon).", "r²SCAN+rVV10 relaxation in VASP, 6 runs (96 to 100 atoms): 537 to 1,236 s each on 16 vCPUs (AMD EPYC, Intel Xeon).", "r²SCAN response to a field in VASP, 4 runs (96 to 100 atoms): 859 to 2,006 s each on 16 vCPUs (AMD EPYC, Intel Xeon).", "r²SCAN+rVV10 force constants in VASP, 4 runs (96 to 100 atoms): 753 to 1,654 s each on 16 vCPUs (AMD EPYC, Intel Xeon).", "r²SCAN+rVV10 elastic constants in VASP, 6 runs (96 to 100 atoms): 1,970 to 2,259 s each on 16 vCPUs (AMD EPYC, Intel Xeon).", "HSE06 levels in VASP, 4 runs (96 to 100 atoms): 240 to 309 s each on 16 vCPUs (AMD EPYC, Intel Xeon).", "r²SCAN optical spectrum in VASP, 4 runs (96 to 100 atoms): 1,376 to 1,910 s each on 16 vCPUs (AMD EPYC)."]}